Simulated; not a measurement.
{"material": "amorphous La₀.₆Y₀.₄O₀.₉₁N₀.₃₉ on GaN", "family": "amorphous insulators on GaN and silicon carbide", "design": {"channel": "GaN", "host": "La", "guest": "Y", "share": 0.4, "nitrogen": 0.3}, "what": "one cell of amorphous La₀.₆Y₀.₄O₀.₉₁N₀.₃₉", "formula": "La24Y16N16O36", "method": "Quenched from the melt with the learned potential PET-MAD, which also gave the vibrations, and relaxed with its cell in r²SCAN (our DFT code). The gap with vibrations is from one snapshot, so its difference from the gap at rest is noisy. A gap is at Γ. It passes over one filled level for every 20 anions, and up to as many empty ones that are spread over fewer than ten atoms. The optical permittivity is from r²SCAN in VASP.", "check_against_measurements": {"summary": "Barriers for holes were compared with 18 photoemission values from three groups, mostly of simple oxides on GaN. A change of insulator within one group's values was 0.63 eV off, against 1.03 eV for predicting no change, but among the metal oxides alone it was hardly better than predicting no change. Barriers for electrons failed the same check (1.6 eV off, no better than no change), and oxynitrides, the interface's own dipole and the other properties are unchecked.", "properties": {"barrier for holes": {"bar": "missed, with an error in a change of 0.63 eV, where 0.5 was allowed and predicting no change gives 1.03", "least_change_taken_as_resolved": "0.65 eV"}}, "failed": {"barrier for electrons": "an error in a change of 1.63 eV, against a bar of 0.50 and 1.60 for predicting no change"}}, "known_limit": "Against 12 measured cases on GaN and SiC, ten of this method's conduction edges were within about 0.8 eV, as often high as low. MgO's was about 3 eV too low, and that of an oxide of Al and Ti 1.5 eV too high. So a change in the barrier for electrons between insulators was no better than predicting none.", "caveats": ["By our own rule, a cell is partly crystallised if its cations' strongest Bragg peak is over half a perfect crystal's. Glassy ones have 0.15 to 0.4 of it, and some lie between.", "The hybrid's gaps of these glasses can miss those of real films by about 2 eV either way. Silica's is 9.9 eV against a measured 8.9 (Afanas'ev and Stesmans, 2000), and MgO's barriers on GaN are 2.3 eV for holes and 0.1 for electrons, against a measured 1.2 and 2.8 (Supardan and colleagues, 2019)."], "quench_ps": 13.8, "partly_crystallised": false, "density_g_cm3": 5.357, "optical_permittivity_zz": 4.766, "gap_ev": {"r2scan": 1.97, "hse06": 2.663, "dielectric_dependent_pbe0": 3.111, "dielectric_dependent_pbe0_with_vibrations": 2.875}, "cations": {"La": {"anions_around": 5.5, "median_bond_angstrom": 2.462}, "Y": {"anions_around": 5.5, "median_bond_angstrom": 2.294}}, "largest_force_left_ev_angstrom": 0.025, "structure_from_learned_potential": {"lattice_angstrom": [[12.017, 0.0, 0.0], [0.0, 12.017, 0.0], [0.0, 0.0, 12.017]], "sites_fractional": [["La", 0.9122, 0.7415, 0.6802], ["Y", 0.5462, 0.1831, 0.5587], ["Y", 0.3396, 0.3863, 0.7764], ["La", 0.03, 0.4667, 0.615], ["Y", 0.8507, 0.3216, 0.9067], ["La", 0.2333, 0.7051, 0.7109], ["Y", 0.7932, 0.0818, 0.0356], ["Y", 0.5952, 0.5031, 0.9017], ["N", 0.1662, 0.1234, 0.9464], ["La", 0.7456, 0.4377, 0.657], ["N", 0.5499, 0.9961, 0.4472], ["O", 0.6401, 0.8273, 0.6792], ["La", 0.5902, 0.2795, 0.084], ["Y", 0.8357, 0.438, 0.1571], ["N", 0.0824, 0.8021, 0.6018], ["N", 0.1993, 0.3331, 0.6345], ["O", 0.8633, 0.9422, 0.6816], ["La", 0.1089, 0.7251, 0.1309], ["N", 0.961, 0.593, 0.1829], ["Y", 0.5878, 0.1076, 0.3032], ["La", 0.8576, 0.9584, 0.2981], ["N", 0.913, 0.136, 0.894], ["La", 0.3708, 0.7603, 0.9949], ["O", 0.9974, 0.759, 0.9667], ["O", 0.3921, 0.7676, 0.7981], ["Y", 0.3297, 0.463, 0.04], ["Y", 0.8293, 0.2571, 0.3983], ["O", 0.7164, 0.5058, 0.2945], ["La", 0.4593, 0.8269, 0.3897], ["Y", 0.5944, 0.3921, 0.3727], ["O", 0.0617, 0.6128, 0.7504], ["La", 0.3306, 0.0632, 0.0313], ["O", 0.9471, 0.3157, 0.2513], ["La", 0.0688, 0.5354, 0.9306], ["O", 0.4518, 0.2776, 0.6795], ["O", 0.0615, 0.0309, 0.3919], ["Y", 0.9898, 0.9547, 0.5446], ["La", 0.7803, 0.6698, 0.3978], ["O", 0.3509, 0.5422, 0.6798], ["La", 0.5764, 0.6025, 0.1795], ["O", 0.1828, 0.8133, 0.2952], ["O", 0.6759, 0.2684, 0.2793], ["O", 0.5838, 0.6896, 0.4457], ["O", 0.8618, 0.5894, 0.5717], ["N", 0.2245, 0.6208, 0.0192], ["O", 0.2232, 0.1304, 0.1904], ["N", 0.9358, 0.3489, 0.739], ["N", 0.4584, 0.3574, 0.9308], ["O", 0.467, 0.146, 0.1715], ["O", 0.0388, 0.1105, 0.6418], ["La", 0.1128, 0.2036, 0.4891], ["La", 0.0782, 0.4511, 0.2995], ["O", 0.979, 0.3391, 0.4718], ["Y", 0.6118, 0.8908, 0.121], ["O", 0.2059, 0.4022, 0.8974], ["N", 0.8462, 0.8392, 0.4623], ["O", 0.734, 0.8904, 0.9814], ["Y", 0.1356, 0.9816, 0.2331], ["Y", 0.5673, 0.229, 0.8187], ["O", 0.3326, 0.7456, 0.5267], ["N", 0.978, 0.0096, 0.1317], ["La", 0.339, 0.2736, 0.2566], ["O", 0.4519, 0.2834, 0.4223], ["O", 0.4725, 0.4226, 0.2038], ["O", 0.1576, 0.5506, 0.4593], ["O", 0.7261, 0.764, 0.2079], ["O", 0.4783, 0.7833, 0.198], ["O", 0.8282, 0.0868, 0.4606], ["O", 0.4705, 0.594, 0.0158], ["O", 0.204, 0.3796, 0.1565], ["O", 0.2132, 0.3298, 0.3869], ["La", 0.0659, 0.2303, 0.0931], ["La", 0.3158, 0.4267, 0.5173], ["O", 0.7804, 0.2655, 0.0713], ["O", 0.2167, 0.9052, 0.0628], ["N", 0.6866, 0.3133, 0.5143], ["La", 0.5134, 0.6899, 0.6479], ["N", 0.642, 0.0885, 0.6956], ["La", 0.8426, 0.1388, 0.7049], ["La", 0.8287, 0.7088, 0.0531], ["Y", 0.7055, 0.9443, 0.556], ["La", 0.6103, 0.9411, 0.835], ["N", 0.7162, 0.5407, 0.0437], ["O", 0.9742, 0.3922, 0.0199], ["N", 0.6905, 0.3567, 0.825], ["N", 0.7068, 0.0244, 0.2004], ["La", 0.1009, 0.2312, 0.7923], ["O", 0.4786, 0.9257, 0.988], ["O", 0.6269, 0.5743, 0.7379], ["Y", 0.1684, 0.732, 0.4522], ["La", 0.0414, 0.9695, 0.9471], ["O", 0.6222, 0.121, 0.9575]]}, "structure_after_r2scan": {"lattice_angstrom": [[11.841, 0.112, -0.234], [0.112, 11.761, -0.103], [-0.234, -0.103, 12.373]], "sites_fractional": [["La", 0.9121, 0.7537, 0.6584], ["Y", 0.5491, 0.1821, 0.553], ["Y", 0.3175, 0.3804, 0.7893], ["La", 0.0439, 0.4688, 0.6213], ["Y", 0.8333, 0.3353, 0.9174], ["La", 0.2358, 0.714, 0.6693], ["Y", 0.7783, 0.0725, 0.0167], ["Y", 0.5768, 0.4976, 0.9023], ["N", 0.1625, 0.1225, 0.9512], ["La", 0.7447, 0.4499, 0.6678], ["N", 0.5373, 0.0184, 0.4379], ["O", 0.6314, 0.8257, 0.6545], ["La", 0.5749, 0.2745, 0.0766], ["Y", 0.8186, 0.4009, 0.1715], ["N", 0.0737, 0.8137, 0.5663], ["N", 0.1835, 0.3244, 0.6685], ["O", 0.8511, 0.9517, 0.6487], ["La", 0.1051, 0.7357, 0.1351], ["N", 0.0407, 0.6434, 0.3033], ["Y", 0.6285, 0.1142, 0.3078], ["La", 0.8396, 0.9119, 0.2591], ["N", 0.8994, 0.1414, 0.8873], ["La", 0.3455, 0.7549, 0.9583], ["O", 0.9682, 0.7158, 0.9897], ["O", 0.3951, 0.7873, 0.7725], ["Y", 0.3238, 0.4675, 0.0498], ["Y", 0.8788, 0.2286, 0.3955], ["O", 0.727, 0.5189, 0.2973], ["La", 0.4127, 0.8688, 0.3711], ["Y", 0.641, 0.3995, 0.4094], ["O", 0.0727, 0.6417, 0.744], ["La", 0.3262, 0.0599, 0.0412], ["O", 0.9686, 0.319, 0.2522], ["La", 0.0557, 0.5402, 0.9133], ["O", 0.4364, 0.2847, 0.6651], ["O", 0.0375, 0.0812, 0.3886], ["Y", 0.9686, 0.9695, 0.5155], ["La", 0.8573, 0.6445, 0.3887], ["O", 0.3602, 0.5396, 0.7118], ["La", 0.5796, 0.5977, 0.178], ["O", 0.2116, 0.863, 0.3091], ["O", 0.7236, 0.2794, 0.2884], ["O", 0.5645, 0.5158, 0.5376], ["O", 0.8714, 0.5824, 0.5696], ["N", 0.2111, 0.624, 0.0246], ["O", 0.2233, 0.1417, 0.1928], ["N", 0.9389, 0.3957, 0.7757], ["N", 0.4484, 0.3493, 0.9299], ["O", 0.4777, 0.1455, 0.1819], ["O", 0.0153, 0.1225, 0.6259], ["La", 0.1566, 0.201, 0.5234], ["La", 0.103, 0.4448, 0.3318], ["O", 0.0152, 0.3369, 0.4739], ["Y", 0.5923, 0.8858, 0.1047], ["O", 0.1907, 0.3875, 0.9251], ["N", 0.8281, 0.8225, 0.4494], ["O", 0.7074, 0.8825, 0.9514], ["Y", 0.1176, 0.0123, 0.2459], ["Y", 0.551, 0.2259, 0.8099], ["O", 0.3503, 0.7478, 0.5047], ["N", 0.9705, 0.9879, 0.1269], ["La", 0.3588, 0.2769, 0.2706], ["O", 0.4917, 0.2994, 0.4181], ["O", 0.4651, 0.4223, 0.1827], ["O", 0.1911, 0.5615, 0.5097], ["O", 0.7256, 0.7531, 0.1515], ["O", 0.4907, 0.7902, 0.2203], ["O", 0.797, 0.0594, 0.4087], ["O", 0.4645, 0.6062, 0.0109], ["O", 0.2149, 0.3896, 0.1759], ["O", 0.2512, 0.332, 0.4165], ["La", 0.0868, 0.2689, 0.0846], ["La", 0.3677, 0.4381, 0.5381], ["O", 0.772, 0.2525, 0.0677], ["O", 0.2115, 0.895, 0.05], ["N", 0.7295, 0.2884, 0.5337], ["La", 0.5221, 0.6749, 0.6543], ["N", 0.6258, 0.0853, 0.6937], ["La", 0.819, 0.145, 0.7], ["La", 0.7803, 0.693, 0.9826], ["Y", 0.694, 0.9366, 0.5337], ["La", 0.5751, 0.9315, 0.8129], ["N", 0.6989, 0.5042, 0.0441], ["O", 0.9548, 0.4198, 0.0377], ["N", 0.6788, 0.3512, 0.8129], ["N", 0.7015, 0.0124, 0.1781], ["La", 0.075, 0.2294, 0.8007], ["O", 0.456, 0.9165, 0.9794], ["O", 0.6578, 0.6115, 0.7903], ["Y", 0.1593, 0.73, 0.4253], ["La", 0.04, 0.9733, 0.9549], ["O", 0.6008, 0.1156, 0.9469]]}, "run_times": ["r²SCAN and HSE06 on the channel's crystal in our DFT code (4 atoms): 11 s on 16 vCPUs (Intel Xeon).", "melt, quench and vibrations of the glass with PET-MAD, 6 runs (92 atoms): 1,525 to 1,939 s each on 4 vCPUs (AMD EPYC).", "r²SCAN relaxation of the glass in our DFT code, 6 runs (92 atoms): 209 to 1,640 s each on 16 vCPUs (AMD EPYC, Intel Xeon).", "levels of the glass in our DFT code, once with HSE06 and twice with dielectric-dependent PBE0, 6 runs (92 atoms): 271 to 1,135 s each on 16 vCPUs (AMD EPYC, Intel Xeon).", "melt and quench of the insulator on the channel with PET-MAD, 10 runs (275 atoms): 902 to 1,723 s each on 16 vCPUs (AMD EPYC).", "r²SCAN relaxation of the stack in our DFT code, 10 runs (365 atoms): 651 to 1,930 s each on 16 vCPUs (AMD EPYC, Intel Xeon)."]}